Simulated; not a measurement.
{"formula": "Cu2MnSnTe2Se2", "space_group": "C2", "property": "Mössbauer parameters", "of": {"nucleus": "119Sn"}, "method": {"name": "r²SCAN+rVV10", "program": "dft", "known_error": "In our tests its isomer shifts missed 27 measured ones by 0.12 mm/s on average, and its splittings were typically a quarter off, and too large for tin(II)."}, "notes": ["The parameters are for atoms at rest. Velocities are for the γ ray of 23.87 keV. The splitting has the sign of eQVzz, for the excited level's tabulated quadrupole moment Q of −132 mb (Stone, IAEA, INDC(NDS)-0833, 2021).", "The hyperfine field rests on the calculated magnetic order, leaves out its orbital and dipolar parts, and isn't given as a value. At Sb in Pd₂MnSb it was 15% too large (Phys. Rev. C 13, OSTI 7362589).", "The isomer shift is against CaSnO₃ or SnO₂, from the density at the nucleus by a straight line that is fitted to the measured shifts of 27 sites. How well it ranks similar crystals hasn't been tested.", "Spin–orbit coupling is left out, which can move the gradients at and beside Sn and Te. In our tests it moved some heavy elements' by next to nothing, and Bi's in Bi₂Se₃ by over half.", "The gradients are those of the magnetic state, whose order, uneven filling of the orbitals or slight distortion can give a site a gradient or an asymmetry that the structure's symmetry forbids.", "The remaining notes are on the crystal's structure and ground state.", "r²SCAN+rVV10 can choose the wrong magnetic order, or give one to a crystal that really has none."], "caution": "The crystal's structure or ground state is in some doubt; see the notes after the results.", "structure": {"cell": {"a": 13.155, "b": 5.941, "c": 5.935, "beta": 116.25}, "sites": [["Cu", "4c", 0.2499, 0, 0.2749], ["Mn", "2a", 0, 0.4722, 0], ["Sn", "2b", 0, 0.0193, 0.5], ["Te", "4c", 0.1394, 0.7454, 0.8947], ["Se", "4c", 0.136, 0.2555, 0.3815]], "relaxed_in": "r²SCAN+rVV10", "starting_structure": "a calculated one from the Open Quantum Materials Database"}, "values": {"sites": {"Sn": {"isomer_shift_mm_per_s": 2.03, "quadrupole_splitting_mm_per_s": 0.25, "Vzz_1e21_V_per_m2": -2.76, "asymmetry": 0.7, "Vzz_axis": "at 87° to its shortest bond (to Se)", "contact_hyperfine_field_T": null}}}, "ground_state": {"method": "r²SCAN+rVV10", "program": "dft", "energy_above_hull_meV_per_atom": 54, "magnetic_order": "antiferromagnetic"}, "notes_on_the_results": {"notes": ["At Sn the calculation gives a contact hyperfine field of zero.", "By Löwdin's projections, Sn's valence shell holds 1.40 s and 2.13 p electrons, of which the p orbital along the axis of Vzz holds 0.75 electrons, and the two across it 0.69 each on average. These counts move charge from anions to cations, so they compare only between sites with like neighbours, and to about 0.03 electron. In our tests an imbalance of under 0.2 electron followed the gradient poorly. In a few test crystals an s electron was worth about +3.6 mm/s of shift, and a p electron −0.4.", "The remaining notes are on the crystal's structure and ground state.", "The ground state's band edges weren't searched for again with spin–orbit coupling, so its gap with that may be too wide.", "Calculated moments can open a gap as narrow as this crystal's in one that is really a metal, as r²SCAN's do in TaSe₂, though a real gap may also be wider."]}, "run_times": {"this_property": ["r²SCAN+rVV10 single point with electric field gradients (16 atoms, 240 k-points, spin-polarised): 2.3 min on 16 vCPUs (AMD EPYC).", "r²SCAN+rVV10 single point (16 atoms, 240 k-points, spin-polarised): 3.5 min on 16 vCPUs (AMD EPYC).", "Together these used 93 vCPU-minutes."]}}